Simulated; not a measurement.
{"formula": "Cd4Al6O12S", "space_group": "I-43m", "property": "second-order optical susceptibility", "method": {"name": "r²SCAN perturbation theory to third order, for the electrons at low frequency with the ions held", "program": "The DFT code, with our own scripts for the figures over directions", "known_error": "In our tests on 17 crystals with gaps over 1.5 eV in r²SCAN, a main entry was typically 15% from the one measured with infrared light and at worst 3 times it, in NaNO₂, and small entries were far rougher."}, "notes": ["The response has local fields but no excitons, and keeps r²SCAN's own gap, which is about 3.4 eV on its k-mesh, though a mesh can miss the band edges.", "d is half of χ⁽²⁾, in Voigt's notation with x, y and z along a, b and c. Symmetry, and Kleinman's at low frequency, gives the entries that aren't listed, and all change sign in the inverted crystal.", "A powder's d is Kurtz and Perry's root mean square over orientations, which ignores phase matching. The largest d is a size, without its sign.", "Miller's ratio is the powder's d over the cube of the mean linear susceptibility.", "A direction in square brackets is a lattice vector's.", "The remaining notes are on the crystal's structure and ground state.", "The gap in r²SCAN is typically 20 to 30% too narrow, by our tests."], "structure": {"cell": {"a": 8.843}, "sites": [["Cd", "8c", 0.1659, 0.1659, 0.1659], ["Al", "12d", 0.25, 0.5, 0], ["O", "24g", 0.1404, 0.1404, 0.4126], ["S", "2a", 0, 0, 0]], "relaxed_in": "r²SCAN", "starting_structure": "a calculated one from the Materials Project"}, "values": {"powder_d_pm_per_V": 0.68, "largest_d_with_pump_and_harmonic_polarised_alike_pm_per_V": 0.93, "light_polarised_for_that_d": "along [111]", "d_pm_per_V": {"d14": -0.81}, "refractive_index": 1.753, "miller_ratio_pm_per_V": 0.077}, "ground_state": {"method": "r²SCAN", "program": "dft", "energy_above_hull_meV_per_atom": 0, "magnetic_order": "none"}, "run_times": {"this_property": ["r²SCAN DFPT Raman tensors and χ⁽²⁾ with their ground state (23 atoms, 2×2×2 k-mesh, 3×3×3 k-mesh for the density and further k-points of its own for the field's response): 44 s on 16 vCPUs (AMD EPYC)."]}}